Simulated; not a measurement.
{"material": "amorphous SiO₂/largely crystalline HfO₂ with an oxide layer of 50% B and 50% Sr", "family": "dipole layers between amorphous silica and largely crystalline hafnia", "design": {"dopant": "B", "codopant": "Sr", "share": 50}, "added_cations_1e14_per_cm2": {"B": 3.63, "Sr": 3.63}, "method": "Learned potentials made this structure. NEP89 quenched the two films, and PET-MAD relaxed them, and then, with every mass set to 25 u, melted the middle of the stack at 5000 K, held it at 3200 K for 4.5 ps, cooled it to 1400 K in 9 ps and then to 100 K, and relaxed it. r²SCAN at 500 eV (PAW, Γ point, dipole correction) then relaxed it for up to 12 steps, towards 0.12 eV/Å. Atoms tagged 0 stayed where the potentials put them, and those tagged 2 moved as one body. The undoped stacks' and crystalline oxides' values were calculated beforehand in the DFT code, with the same PAW files. A threshold shift is the vacuum step of a blank, which is the same stack with a layer of HfO₂, less this stack's.", "check_against_measurements": "This method missed its check: for six elements, differences between mean shifts were 0.32 V off, where 0.25 was allowed and predicting no change gives 0.44. That supports a large change's direction, and not its size. The other quantities are unchecked. No measured shift was compared for B. Measured with Sr alone, in other stacks: the most negative of five caps of unknown dose (Kirsch et al., Applied Physics Letters, 2008), whose shifts were 0.25 to 0.6 V in size (Sivasubramani et al., VLSI Symposium 2007).", "limits": "There is no silicon channel, gate metal or fixed charge, and the layer was put at the interface by hand. The potentials have no explicit long-range electrostatics. PET-MAD's energies favour large dipoles more than r²SCAN's do, so it probably exaggerates differences between layers. The slab's free faces can set its gap. The melt's height is fixed by an assumed volume for each oxide, which the added thickness mostly repeats.", "note": "This is one small glass. Its step scatters from glass to glass by 0.6 to 1.2 V, depending on the layer, so only the mean of many is a prediction. A state's shares are as the DFT code divides it among the atoms, and another division would give other shares.", "zero_of_the_shifts": "The blank only adds HfO₂ to HfO₂, which should shift nothing, yet its vacuum step lies 0.26 ± 0.05 V from that of the stack with no layer, for an unknown cause. So the zero of these shifts is unsure by about that much, and those from the blank were mostly more negative than the measured ones.", "threshold_shift_of_all_cells_V": {"mean": -0.779, "standard_error": 0.09, "cells": 127, "mean_from_the_stack_with_no_layer": -0.516}, "r2SCAN": {"vacuum_step_hafnia_less_silica_eV": -0.124, "slab_gap_eV": 3.998, "highest_filled_state_shares": {"O": 0.95, "Si": 0.0, "Hf": 0.05, "Sr": 0.0, "B": 0.0}, "lowest_empty_state_shares": {"O": 0.66, "Si": 0.18, "Hf": 0.08, "Sr": 0.06, "B": 0.02}, "threshold_shift_V": -1.246, "largest_force_left_eV_per_angstrom": 0.094, "dopants": {"B": {"effective_coordination_number": 2.96, "oxygen_bond_angstrom": 1.373, "share_of_its_oxygens_on_Si": 0.27, "share_of_its_oxygens_on_Hf": 0.55}, "Sr": {"effective_coordination_number": 4.51, "oxygen_bond_angstrom": 2.537, "share_of_its_oxygens_on_Si": 0.39, "share_of_its_oxygens_on_Hf": 0.72}}, "Si_O_Si_bridges": 44, "oxygens_on_one_Si": 8, "O_O_bonds": 0}, "structure_from_the_learned_potentials": {"cell_angstrom": [10.5, 10.5, 29.0], "elements": "O O Si O O O O Si Si O O Si O O O Si O O Si Si Si O O Si O O O Si O O Si Si O O O O O Si Si O O O Si Si O O Si O O Si O O O O O O O O O Si O Si Si O O O O Si Si O O Si Hf O O O Hf Hf O O O Hf O Hf O Hf Hf O O Hf Hf O O O O Hf O O O O Hf Hf O Hf Hf O O O O O O O O O Hf Hf Hf Hf O O O O O Hf O O Hf O O O O Hf O O O Hf Hf O O O Hf O O O O O Sr B O Sr O B O O O B O Sr O Sr O B", "tags": "100010111010110001101101111100110011101101010001000101011110010100001000112212121111212222222122211212122112112211121222122111111112122211221221111111111111111111", "positions_angstrom": [[8.026, 10.121, 10.426], [0.514, 7.755, 8.104], [7.578, 5.099, 6.143], [5.448, 2.96, 7.497], [0.053, 9.948, 10.857], [6.96, 9.418, 5.926], [9.008, 8.109, 11.949], [7.862, 2.806, 11.0], [2.528, 0.605, 9.523], [1.35, 4.02, 5.558], [1.044, 7.602, 11.71], [0.034, 3.964, 6.543], [1.332, 1.566, 9.912], [4.408, 9.83, 13.051], [3.249, 5.728, 5.789], [6.077, 6.374, 8.396], [7.47, 6.648, 5.569], [9.834, 6.245, 9.871], [9.431, 0.456, 10.295], [3.808, 7.034, 6.553], [4.071, 5.39, 13.163], [6.868, 1.941, 10.078], [5.039, 7.69, 5.724], [5.08, 3.124, 11.535], [0.656, 4.839, 11.546], [4.722, 1.635, 12.111], [4.59, 3.564, 10.011], [5.682, 7.14, 11.388], [6.71, 7.757, 7.83], [0.316, 5.029, 7.734], [6.718, 0.342, 9.83], [4.288, 9.613, 11.417], [4.504, 6.445, 7.927], [2.979, 3.756, 7.63], [6.658, 3.435, 11.934], [2.948, 10.399, 10.988], [8.698, 4.039, 10.388], [4.164, 3.02, 8.454], [9.58, 5.191, 11.086], [0.323, 9.45, 13.381], [4.05, 3.232, 5.306], [1.915, 6.119, 9.69], [5.555, 2.891, 5.891], [10.467, 8.769, 11.97], [9.461, 0.794, 8.737], [3.743, 1.508, 8.862], [9.966, 0.881, 7.207], [3.028, 1.368, 14.212], [0.534, 10.145, 6.895], [2.902, 4.169, 6.038], [2.411, 9.718, 8.634], [6.149, 6.389, 10.025], [6.595, 4.036, 5.378], [4.075, 3.887, 12.59], [0.008, 2.388, 6.931], [0.734, 0.016, 15.759], [7.735, 3.286, 17.649], [4.302, 8.003, 11.166], [5.471, 10.148, 10.495], [0.559, 6.25, 8.745], [9.084, 4.483, 5.977], [4.459, 0.924, 13.593], [1.488, 8.949, 7.548], [2.788, 6.064, 12.425], [8.576, 0.774, 6.397], [6.12, 1.372, 5.716], [6.996, 5.216, 7.678], [7.029, 0.372, 6.652], [1.651, 6.153, 11.3], [2.605, 8.134, 6.662], [6.599, 0.377, 8.276], [6.583, 7.89, 6.205], [2.609, 0.743, 16.276], [9.841, 7.358, 18.236], [6.508, 5.483, 23.686], [1.589, 0.235, 21.88], [6.451, 1.924, 16.324], [2.7, 8.982, 22.162], [8.004, 5.587, 16.882], [9.366, 3.733, 21.682], [0.881, 7.727, 16.256], [4.164, 5.316, 16.763], [5.72, 1.33, 19.382], [1.651, 4.007, 18.54], [4.066, 1.985, 23.65], [9.493, 10.434, 14.656], [0.114, 0.231, 23.267], [4.119, 0.235, 21.686], [9.315, 1.984, 23.641], [2.703, 1.984, 22.171], [7.95, 5.482, 22.158], [9.313, 5.487, 23.637], [6.51, 8.978, 23.686], [7.626, 9.024, 19.997], [1.257, 1.983, 23.694], [5.365, 0.229, 23.271], [4.117, 3.732, 21.687], [1.479, 5.598, 19.928], [8.678, 3.786, 14.128], [6.836, 3.73, 21.879], [9.032, 3.638, 19.402], [5.364, 7.23, 23.264], [3.917, 4.244, 18.542], [5.364, 3.731, 23.272], [7.952, 1.982, 22.164], [2.284, 2.45, 17.44], [8.134, 2.004, 20.082], [1.587, 3.733, 21.881], [8.958, 9.288, 16.155], [9.605, 0.108, 18.651], [9.364, 7.231, 21.675], [6.836, 0.231, 21.877], [8.391, 5.438, 20.036], [1.738, 10.419, 18.072], [7.485, 0.316, 19.208], [0.112, 3.732, 23.27], [10.391, 6.037, 16.636], [2.7, 5.484, 22.164], [1.256, 5.485, 23.688], [9.368, 0.236, 21.679], [4.552, 1.632, 16.924], [4.114, 7.23, 21.68], [6.509, 1.979, 23.69], [4.134, 2.248, 18.823], [0.275, 2.601, 19.502], [2.615, 1.796, 20.031], [0.807, 0.579, 19.715], [5.708, 1.077, 14.6], [3.894, 5.627, 14.725], [6.013, 4.159, 16.4], [6.949, 0.26, 17.244], [0.111, 7.232, 23.262], [8.283, 1.681, 15.176], [1.583, 7.233, 21.87], [4.066, 8.98, 23.637], [7.95, 8.981, 22.156], [0.065, 9.258, 17.354], [0.903, 8.92, 20.001], [6.834, 7.232, 21.869], [1.258, 8.979, 23.686], [0.18, 7.104, 20.041], [9.316, 8.983, 23.632], [4.065, 5.485, 23.642], [5.092, 6.894, 17.193], [1.98, 5.336, 16.962], [10.183, 1.896, 13.916], [5.961, 9.063, 15.618], [7.308, 4.446, 16.954], [7.957, 9.525, 13.561], [1.458, 2.081, 12.254], [5.403, 6.075, 12.568], [7.893, 8.64, 12.536], [8.932, 5.511, 12.534], [3.62, 9.623, 15.837], [10.266, 4.493, 17.94], [9.084, 2.515, 14.41], [9.993, 5.676, 14.69], [2.272, 8.213, 14.446], [9.129, 1.754, 11.306], [7.027, 6.994, 18.838], [6.692, 8.167, 12.088], [9.236, 5.011, 13.802]]}, "structure_after_r2SCAN": {"cell_angstrom": [10.5, 10.5, 29.0], "elements": "O O Si O O O O Si Si O O Si O O O Si O O Si Si Si O O Si O O O Si O O Si Si O O O O O Si Si O O O Si Si O O Si O O Si O O O O O O O O O Si O Si Si O O O O Si Si O O Si Hf O O O Hf Hf O O O Hf O Hf O Hf Hf O O Hf Hf O O O O Hf O O O O Hf Hf O Hf Hf O O O O O O O O O Hf Hf Hf Hf O O O O O Hf O O Hf O O O O Hf O O O Hf Hf O O O Hf O O O O O Sr B O Sr O B O O O B O Sr O Sr O B", "tags": "100010111010110001101101111100110011101101010001000101011110010100001000112212121111212222222122211212122112112211121222122111111112122211221221111111111111111111", "positions_angstrom": [[8.047, 10.125, 10.429], [0.514, 7.755, 8.104], [7.578, 5.099, 6.143], [5.448, 2.96, 7.497], [0.075, 9.901, 10.775], [6.96, 9.418, 5.926], [9.046, 8.091, 11.907], [7.895, 2.798, 10.988], [2.532, 0.601, 9.526], [1.35, 4.02, 5.558], [1.085, 7.583, 11.648], [0.034, 3.964, 6.543], [1.332, 1.556, 9.913], [4.475, 9.837, 12.986], [3.249, 5.728, 5.789], [6.077, 6.374, 8.396], [7.47, 6.648, 5.569], [9.829, 6.243, 9.845], [9.461, 0.453, 10.293], [3.808, 7.034, 6.553], [4.118, 5.388, 13.098], [6.89, 1.941, 10.068], [5.039, 7.69, 5.724], [5.129, 3.128, 11.495], [0.663, 4.832, 11.505], [4.763, 1.628, 12.006], [4.613, 3.588, 9.985], [5.728, 7.149, 11.368], [6.71, 7.757, 7.83], [0.316, 5.029, 7.734], [6.745, 0.342, 9.827], [4.319, 9.602, 11.367], [4.504, 6.445, 7.927], [2.979, 3.756, 7.63], [6.698, 3.448, 11.911], [2.968, 10.38, 10.97], [8.731, 4.012, 10.34], [4.164, 3.02, 8.454], [9.586, 5.18, 11.049], [0.388, 9.441, 13.301], [4.05, 3.232, 5.306], [1.927, 6.095, 9.646], [5.555, 2.891, 5.891], [10.506, 8.749, 11.913], [9.461, 0.794, 8.737], [3.743, 1.508, 8.862], [9.966, 0.881, 7.207], [3.108, 1.388, 14.11], [0.534, 10.145, 6.895], [2.902, 4.169, 6.038], [2.411, 9.718, 8.634], [6.188, 6.385, 10.011], [6.595, 4.036, 5.378], [4.132, 3.865, 12.579], [0.008, 2.388, 6.931], [0.861, -0.008, 15.641], [7.85, 3.324, 17.439], [4.338, 7.991, 11.131], [5.484, 10.122, 10.425], [0.559, 6.25, 8.745], [9.084, 4.483, 5.977], [4.538, 0.934, 13.504], [1.488, 8.949, 7.548], [2.846, 6.026, 12.322], [8.576, 0.774, 6.397], [6.12, 1.372, 5.716], [6.996, 5.216, 7.678], [7.029, 0.372, 6.652], [1.672, 6.131, 11.254], [2.605, 8.134, 6.662], [6.599, 0.377, 8.276], [6.583, 7.89, 6.205], [2.722, 0.746, 16.165], [9.97, 7.318, 18.052], [6.658, 5.478, 23.472], [1.739, 0.23, 21.666], [6.558, 1.948, 16.185], [2.85, 8.977, 21.948], [8.127, 5.613, 16.636], [9.516, 3.728, 21.468], [1.074, 7.727, 16.131], [4.289, 5.341, 16.652], [5.888, 1.365, 19.2], [1.775, 3.979, 18.4], [4.216, 1.98, 23.436], [9.598, 10.433, 14.6], [0.264, 0.226, 23.053], [4.269, 0.23, 21.472], [9.465, 1.979, 23.428], [2.853, 1.979, 21.957], [8.1, 5.477, 21.944], [9.463, 5.482, 23.424], [6.66, 8.973, 23.473], [7.773, 9.015, 19.783], [1.407, 1.978, 23.48], [5.515, 0.224, 23.057], [4.267, 3.727, 21.473], [1.647, 5.587, 19.758], [8.802, 3.794, 14.088], [6.986, 3.725, 21.665], [9.146, 3.641, 19.195], [5.513, 7.224, 23.051], [4.06, 4.255, 18.396], [5.514, 3.726, 23.058], [8.102, 1.976, 21.95], [2.413, 2.475, 17.257], [8.276, 2.007, 19.873], [1.736, 3.728, 21.667], [9.101, 9.244, 16.058], [9.733, 0.136, 18.465], [9.514, 7.226, 21.461], [6.986, 0.226, 21.663], [8.519, 5.438, 19.828], [1.88, 10.438, 17.937], [7.645, 0.312, 19.016], [0.261, 3.727, 23.056], [10.59, 6.027, 16.473], [2.85, 5.479, 21.95], [1.406, 5.48, 23.474], [9.518, 0.231, 21.466], [4.674, 1.625, 16.789], [4.264, 7.225, 21.466], [6.659, 1.974, 23.477], [4.29, 2.263, 18.678], [0.392, 2.592, 19.316], [2.73, 1.823, 19.834], [0.917, 0.604, 19.558], [5.816, 1.138, 14.446], [3.92, 5.682, 14.638], [6.111, 4.202, 16.214], [7.071, 0.267, 17.07], [0.261, 7.227, 23.048], [8.395, 1.672, 15.073], [1.733, 7.228, 21.656], [4.216, 8.975, 23.423], [8.1, 8.976, 21.942], [0.225, 9.222, 17.258], [0.972, 8.897, 19.733], [6.984, 7.227, 21.655], [1.408, 8.974, 23.473], [0.323, 7.067, 19.849], [9.465, 8.978, 23.418], [4.214, 5.48, 23.428], [5.215, 6.926, 17.049], [2.106, 5.333, 16.823], [10.329, 1.922, 13.866], [6.083, 9.04, 15.541], [7.425, 4.481, 16.733], [8.027, 9.55, 13.502], [1.568, 2.189, 12.244], [5.457, 6.055, 12.514], [7.943, 8.653, 12.494], [8.921, 5.503, 12.478], [3.77, 9.654, 15.705], [10.4, 4.49, 17.773], [9.213, 2.52, 14.343], [10.19, 5.676, 14.514], [2.41, 8.268, 14.319], [9.147, 1.741, 11.307], [7.176, 7.002, 18.645], [6.728, 8.178, 12.069], [9.339, 5.012, 13.722]]}, "run_times": ["melt and quench of 2 cells with the learned potential PET-MAD, 64 runs (162 atoms): 2,868 to 6,389 s each on 4 vCPUs (AMD EPYC).", "r²SCAN relaxation, 128 runs (162 atoms): 114 to 1,656 s each on 16 vCPUs (AMD EPYC, Intel Xeon).", "HSE06 single point, 4 runs (162 atoms): 556 to 766 s each on 16 vCPUs (AMD EPYC, Intel Xeon)."]}